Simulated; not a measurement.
{"formula": "Pd5Te", "space_group": "Cmmm", "property": "optical response and colour of a metal", "method": {"name": "r²SCAN", "program": "dft", "known_error": "In our tests on 21 metals, its reflectance near 633 nm missed the measured one by 4 percentage points in the median, but by 19 to 28 in copper, TiN and AuAl₂, and in an earlier test by 38 in VN."}, "notes": ["The spectrum is that of independent particles, without local fields or spin–orbit coupling. The free electrons' damping isn't calculated, but taken as 0.1 eV. The transitions between bands are smeared by 0.1 eV, and their lifetimes, which would smooth peaks and dips, are left out.", "A reflectance is a flat surface's at normal incidence, and the colour is that of its mirror reflection in daylight. They and ε are means over polarisations. The film is free-standing and has that mean ε, and the sunlight is AM1.5G. The sphere is far smaller than the wavelength, and a value for a range is a mean over photon energy.", "The lowest plasmon is taken as the first energy at which ε₁ rises through zero with an ε₂ under 2, or under 5 if that zero is sharp."], "structure": {"cell": {"a": 4.131, "b": 11.466, "c": 4.05}, "sites": [["Pd", "2a", 0, 0, 0], ["Pd", "4i", 0, 0.334, 0], ["Pd", "4j", 0, 0.1683, 0.5], ["Te", "2c", 0.5, 0, 0.5]], "relaxed_in": "r²SCAN", "starting_structure": "a calculated one from the Alexandria database"}, "values": {"unscreened_plasma_energy_of_free_electrons_eV": 4.01, "least_unscreened_plasma_energy_over_polarisations_eV": 3.41, "polarisation_of_plasmon_and_onset": "along c", "lowest_plasmon_eV": null, "interband_onset_eV": null, "reflectance_percent": {"450 nm": 58, "550 nm": 64, "633 nm": 64, "650 nm": 64}, "permittivity_at_633_nm": {"ε1": -9.2, "ε2": 23}, "interband_ε2": {"0.5 eV": 100, "0.75 eV": 67, "1 eV": 50, "1.25 eV": 35, "1.5 eV": 30, "2 eV": 22, "3 eV": 11, "5 eV": 5.5}, "plasmonic_quality_−ε1/ε2_at_633_nm": 0.4, "colour_CIELAB": {"L*": 83, "a*": 0, "b*": 4, "C*": 4}, "sunlight_absorbed_by_an_opaque_piece_percent": 34, "daylight_through_a_10_nm_film_percent": 22, "width_of_hyperbolic_range_eV": 0.0, "absorption_of_a_small_sphere_in_water_um2_per_um3": {"400 to 700 nm": 17, "700 to 1350 nm": 4.2}, "mean_interband_ε2_from_800_to_2500_nm": 53}, "ground_state": {"method": "r²SCAN", "program": "dft", "energy_above_hull_meV_per_atom": 46, "magnetic_order": "none"}, "notes_on_the_results": {"notes": ["The free electrons' plasma energy is 4.01 eV (3.4 along a, 4.0 along b and 4.5 along c). The plasmon is given for light polarised along c, where the crystal conducts best. That polarisation's ε₁ first rises through zero at 5.81 eV, but with an ε₂ of 4.3 that is too damped to count as a plasmon. With such a loss a zero counts only if its width is under a fifth of its energy, and this one's width is 2.14 eV. That polarisation has no plasmon up to 24 eV.", "For light polarised along c, the ε₂ of the transitions between bands is already over 1 at 0.3 eV, the lowest energy that is looked at, so no onset is given.", "At 633 nm, depending on the polarisation, it reflects 63% along a, 69% along b and 61% along c, a contrast of 8 points.", "The absorption of a small sphere of it in water has no strong, clear peak between 0.5 and 5 eV, but rises to 84 μm² per μm³ by 5 eV. The sphere's plasmon needs ε₁ near −3.5 and a small ε₂.", "From 6.64 eV to 7.05 eV, ε₁ is negative for one polarisation and positive for another, and that is the widest of several such stretches. But to count as hyperbolic it has to be larger in size than ε₂ in both, and no such range is 0.05 eV wide. Within that stretch it comes nearest at 6.84 eV, where ε is 0.52 + 4.6i along a, −0.35 + 4.3i along b and −0.03 + 4.3i along c.", "The remaining notes are on the crystal's structure and ground state.", "The crystal lies 46 meV per atom above another structure of this formula, one built by analogy with a form of Pd₅As, in space group C2/m."]}, "run_times": {"this_property": ["r²SCAN single point with independent-particle optics (6 atoms, 648 k-points, 55 empty bands, k·p interpolation between the k-points): 33 min on 4 vCPUs (AMD EPYC)."]}}